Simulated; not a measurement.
{"formula": "Ag6TaF12", "space_group": "R-3", "property": "Bader charges", "method": {"name": "r²SCAN, with Bader's analysis of the density", "program": "our DFT code", "known_error": "In our tests on over 100 crystals, our DFT code's and VASP's mean charges of an element differed by 0.01 e in the median, and by about 0.3 e at most, in perchlorates, where our DFT code's match a calculation with all the electrons."}, "notes": ["A Bader charge is not an oxidation state: in a salt it's usually smaller, and in an alloy it also counts how the atoms share the space.", "Our own script averages the atoms' charges, and gives any maximum of the density on a bond between two like atoms of a non-metal or metalloid to those atoms.", "Electrons between the atoms, as in an electride, count as an atom's unless the density has a maximum there.", "The values leave out spin–orbit coupling.", "The remaining notes are on the crystal's structure and ground state.", "Without a U, r²SCAN can turn an insulating oxide or halide with moments into a metal.", "r²SCAN can give a metal moments that are too large, or that the real one lacks, and can choose the wrong order."], "caution": "The crystal's structure or ground state is in some doubt; see the notes after the results.", "structure": {"cell": {"a": 10.246, "c": 9.966}, "sites": [["Ag", "18f", 0.0296, 0.2393, 0.6376], ["Ta", "3a", 0, 0, 0], ["F", "18f", 0.0145, 0.2306, 0.3935], ["F", "18f", 0.0586, 0.1733, 0.8902]], "relaxed_in": "r²SCAN", "starting_structure": "a calculated one from the Alexandria database"}, "values": {"mean_charges_e": {"Ag": 0.88, "Ta": 3.27, "F": -0.71}, "mean_basin_volumes_Å3": {"Ag": 20.0, "Ta": 8.7, "F": 14.4}}, "ground_state": {"method": "r²SCAN", "program": "our DFT code", "energy_above_hull_meV_per_atom": 52, "magnetic_order": "ferromagnetic", "kind_of_order_is_decided_in_this_method": false}, "notes_on_the_results": {"notes": ["The remaining notes are on the crystal's structure and ground state.", "The magnetic order is undecided, since a rougher run with opposed spins, which are slight within the atomic spheres, ended near or below parallel spins and wasn't followed up.", "The ground state's Fermi level lies about 0.2 eV below a gap of about 1.5 eV, with 1 hole between them for every 19 atoms."]}, "run_times": {"this_property": ["Our DFT code, r²SCAN single point with Bader charges (19 atoms, 320 k-points, spin-polarised): 36 s on 16 vCPUs (AMD EPYC)."]}}